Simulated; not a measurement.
{"formula": "K2Mo2O7", "space_group": "P-1", "property": "the electronic and static permittivities, Born charges and optical vibrations at Γ", "method": {"name": "the dielectric response, starting from the crystal as relaxed in PBE+D3", "program": "our DFT code", "run_in": "PBE+D3", "as_run": ["Our DFT code calculated the response to a field and the vibrations at Γ by perturbation theory in PBE+D3, for the relaxed crystal."], "by_quantity": ["birefringence: PBE+D3, of the electrons alone, at long wavelengths; in size", "refractive index: PBE+D3, of the electrons alone, at long wavelengths"], "in_general": "Perturbation theory gives the electronic permittivity and, except in most magnets, the Born charges. Where it can't take the ground state's functional, another stands in. Harmonic vibrations give the ions' part. Against measurements, r²SCAN's electronic permittivity was typically 5% off (HSE06's 2%), at worst 31% high or 66% low, and the top frequency 3%. Across 120 crystals, r²SCAN's static permittivity was typically 4% off below 20, and 21% above. Our DFT code gives the electrons' response and force constants. A repeat uses VASP. Our own scripts take slopes where runs give only forces or Berry phases, impose symmetry and sum rules, find the modes, and apply Gonze and Lee's formulas."}, "notes": ["Our DFT code calculated the response to a field and the vibrations at Γ by perturbation theory in PBE+D3, for the relaxed crystal."], "structure": {"cell": {"a": 6.967, "b": 7.274, "c": 7.595, "alpha": 81.96, "beta": 69.06, "gamma": 85.91}, "sites": [["K", "2i", 0.1969, 0.3409, 0.3392], ["K", "2i", 0.2572, 0.8819, 0.0662], ["Mo", "2i", 0.2579, 0.41, 0.8042], ["Mo", "2i", 0.3254, 0.8499, 0.555], ["O", "2i", 0.0069, 0.594, 0.152], ["O", "2i", 0.1192, 0.9601, 0.7136], ["O", "2i", 0.2074, 0.7092, 0.4559], ["O", "2i", 0.3292, 0.2689, 0.9792], ["O", "2i", 0.3524, 0.6484, 0.7678], ["O", "2i", 0.3826, 0.314, 0.5901], ["O", "2i", 0.4385, 0.0318, 0.3594]], "relaxed_in": "PBE+D3", "starting_structure": "a measured one from the Crystallography Open Database"}, "values": {"electronic_permittivity": 3.27, "static_permittivity": 10.8, "refractive_index": 1.808, "birefringence": 0.238, "lowest_optical_vibration_at_Γ_in_cm⁻¹": 47, "highest_vibration_at_Γ_without_the_longitudinal_shift_in_cm⁻¹": 922, "highest_vibration_at_Γ_with_the_longitudinal_shift_in_cm⁻¹": 931}, "notes_on_the_results": {"notes": ["Electronic permittivity ε∞, with the ions held: principal values of 2.82, 3.31 and 3.68, with a mean of 3.27. Well below the gap and above the vibrations, the mean gives a refractive index of 1.808, and the birefringence is 0.238.", "Born charges in e, as means over directions, with their range over an element's sites: K +1.31 to +1.38, Mo +3.91 to +4.80, O −2.06 to −1.40.", "Static permittivity, with the ions free and the cell held: principal values of 6.57, 10.1 and 15.8, with a mean of 10.8. Of the 7.54 that the ions add to the mean, 1.42 comes from the vibration at 80 cm⁻¹ (kinetic energy 59% K, 27% O and 15% Mo), 1.09 from that at 100 cm⁻¹ (64% K, 26% O and 10% Mo) and 0.88 from that at 162 cm⁻¹ (73% O, 17% Mo and 10% K). The lowest vibration that adds 0.1 or more is at 71 cm⁻¹ (54% K, 31% O and 15% Mo), and adds 0.82. The polar vibrations' mean frequency, weighted by what each adds and taken over inverse squares, is 107 cm⁻¹.", "Optical vibrations at Γ, without the longitudinal shift, run from 47 to 922 cm⁻¹, and number 63. The lowest one's kinetic energy is 40% K, 37% O and 23% Mo, and the highest one's 91% O. With the field that a long polar wave brings, the highest frequency in any direction is 931 cm⁻¹."]}, "run_times": {"this_calculation": ["Our DFT code, PBE+D3 DFPT Γ-point phonons, permittivity and Born charges with their ground state (22 atoms, 36 k-points): 15 min on 16 vCPUs (Intel Xeon)."]}}